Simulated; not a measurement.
{"reaction": "[Cd(HO₂)(H₂O)₅]⁺ + HO₂⁻ ⇌ [Cd(HO₂)₂(H₂O)₅]", "what": "Binding of HO₂⁻, to give Cd(II) with 2 × peroxide, at a net charge of 0", "ligand": {"name": "peroxide", "as_a_neutral_molecule": "H₂O₂", "SMILES_without_its_movable_protons,_and_with_its_donors_numbered": "[O-:1][O-:2]"}, "about": "An equilibrium in water at 25 °C and infinite dilution, of the sort that decides what wet etches, cleans and polishes dissolve and keep in solution. A complex here has one central atom, and is given in its lowest form found, with whatever number of bound waters that has. Ions and ligands are crossed to fill series, so many of these species would really precipitate, polymerise or react further, or form too slowly to be seen, and none of that is considered.", "series": ["Binding of HO₂⁻, to give M(II) with 2 × peroxide, at a net charge of 0", "Binding of L, with a charge of −1, to give Cd(II) with 2 × L, at a net charge of 0", "Binding of HO₂⁻, to give Cd(II) with n × peroxide, at a net charge of +2 − n"], "method": {"solvent": "There are two models of the water, both inside a continuum. The fuller one gives each solute 12 explicit outer waters, beyond any that are bound to its centre. The other has no outer waters. The continuum has no hydrogen bonds, and hydrates small or highly charged ions too weakly, so without outer waters a reaction that neutralises charge is often too favourable by many powers of ten.", "structures": "The learned potential OrbMol-v2, with a cheap continuum and corrections from DFT, searched the number of bound waters, the donors, the protons' places, the shape and the conformation. The lowest forms were then relaxed in B3LYP-D4 by PySCF, in C-PCM water with SMD's radii, with def2-SVP on H to F, def2-TZVP on heavier atoms (less the main groups' f functions), and diffuse functions on N, chalcogens and halogens. They were ranked by their free energy in ωB97M-V, the main method, less 8 kJ/mol for each bound water, which is our estimate of its gain from outer waters. The lowest was given outer waters, as were any close second and any likely form with one or two more bound waters, which may last only among outer ones. The lowest of those was then taken, by that method and the potential's vibrations, or by DFT's own where those were in doubt. It's used in every method. The model with no outer waters uses the form from which that cluster was begun, which needn't be its own lowest. Except under its clusters, a species is described below as it is with no outer waters.", "outer_waters": "The learned potential searched about 250 arrangements of the outer waters on that form, and B3LYP-D4 relaxed the whole of the likeliest cluster in which the solute keeps its protons and ligands. Its vibrations are from one-sided differences of DFT's forces, less the potential's estimate of their anharmonic error. A solute X has the chemical potential of X(H₂O)₁₂, less that of (H₂O)₁₂ at a twelfth of the liquid's concentration. One minimum so stands for the liquid's many arrangements. Bound waters may come off as it relaxes, which leaves more than 12 outer ones, and those further ones are subtracted at water's own chemical potential. The solute's conformation isn't searched again among the waters, so it may keep an inner hydrogen bond that they would really open. A free ligand, or an ion with only water's ligands, usually has the mean of two or three independent searches. Any CCSD(T) value with outer waters is ωB97M-V's, plus what CCSD(T) changes in the reaction without them, in which each proton is for this counted as H₃O⁺ less H₂O. There is none if a species has another form among the waters.", "free_energies": "All methods share the terms for nuclear motion: a rigid rotor with B3LYP-D4's unscaled harmonic vibrations, from differences of its forces, with Grimme's free-rotor entropy for modes under about 100 cm⁻¹. Small imaginary wavenumbers, which waters' nearly free turns often give, count as real. The terms include the spin's multiplicity and the symmetry number, which for a complex and its clusters is that of its donors on the nearest ideal polyhedron, halved if it's chiral and its ligand isn't. A linear complex has the whole molecule's, if that is larger. Other forms, conformers and orbital degeneracy aren't counted. Solutes are at 1 mol/L, and water is the pure liquid.", "energies": "Final energies are single points by PySCF, in the def2-TZVPD basis with density fitting, in SMD's continuum of water at 25 °C, with SMD18's radii for Br and I and at least 2 Å for each metal. Elements past Kr have def2's scalar-relativistic core potentials, and there is no other relativity, no spin–orbit coupling and no counterpoise correction. The second continuum is C-PCM, with 1.2 times the van der Waals radii (1.32 Å for H, and at least 2.4 Å for metals) and no surface tensions. The values in a vacuum are on the same structures. There most ions with two or more negative charges don't bind their last electrons, which only the basis holds in. CCSD(T) is a composite estimate of its basis limit in a vacuum, with ωB97M-V's solvation energy added: Hartree–Fock in quadruple zeta, MP2's correlation extrapolated from triple and quadruple zeta (both by PySCF), and Psi4's DLPNO-CCSD(T) less its local MP2 in triple zeta, with its normal cut-offs, but for a tight one on pairs and looser ones on triples. The bases are jun-cc-pV(n+d)Z for H, B to F and Al to Cl, cc-pwCVnZ for the d block, and aug-cc-pwCVnZ less its highest diffuse shell for the heavier p block, with core potentials from Cu on. The d block's outer cores and the heavier p block's d shells are correlated, and other cores are frozen. On 14 small reactions of ours, the local approximation was 0.014 eV (0.6% of their mean size) from canonical CCSD(T) on average, and at most 0.04 eV (3%), and bound every complex a little too weakly.", "water": "With outer waters, a water molecule's chemical potential is the step from (H₂O)₁₂ to (H₂O)₁₃, by the means of about 16 searches of each. Without them, it's that of one molecule in the continuum, at 55.34 mol/L.", "properties": "Charges, spins and Wiberg's bond orders are of ωB97M-V's orbitals in SMD, in intrinsic atomic orbitals that are built on the free atoms' Hartree–Fock orbitals. The frontier levels are that calculation's too, where the lowest empty one is often a diffuse state, and the dipole is about the centre of mass.", "tests": "Of 464 species that were searched again with twice the starts, 13 came out over 14 kJ/mol lower with outer waters, which is 2.5 powers of ten in a constant, and 13 as much higher. The largest fall was 25 kJ/mol. Of 925 searches of outer waters on ions that had several, 1 ended over 25 kJ/mol above their middle one, or the lower of two. Such a stray is left out, but wouldn't be noticed in a complex with a ligand, which nearly always has only one. In 189 reactions with no outer waters, ωB97M-V/def2-QZVPPD was 2.9 kJ/mol from the main method on average (4.2% of their free energies' mean size). In 189 reactions with no outer waters, ωB97M-V by Psi4 was 0.9 kJ/mol from the main method on average (1.3% of their free energies' mean size).", "runs": "The runs below include those on rival forms, whose warnings needn't apply to the forms that are used."}, "doubts": ["Some of these results are doubtful; see the notes after them."], "results": [{"model": "with 12 outer waters", "equation": "[Cd(HO₂)(H₂O)₅]⁺ + HO₂⁻ ⇌ [Cd(HO₂)₂(H₂O)₅]", "known_error": "Against 553 binding constants that were measured, or follow from measured constants, ωB97M-V's values with 12 outer waters were 2.5 powers of ten off on average (50% of their mean size), with a mean error of +1.8. The other methods' average misses were: PBE0-D3(BJ) 3.3, r²SCAN-D4 2.9, CCSD(T) 2.5 (on 131). Between like-charged cases that differ only in the ion or the ligand, the 2741 changes were off by 67% of their measured mean size, and 92% of the 1754 of a power of ten or more had the right sign. Within one oxidation state, the 2708 changes were off by 67% of their measured mean size, and 92% of the 1736 of a power of ten or more had the right sign. The check of ωB97M-V, whose marks were 2 powers of ten, 50% and 85%, was missed. For the 172 with a ligand that we class, like this one, as binding by two donors, the mean error was +2.3, with a standard deviation of 1.8. For the 47 with this case's charges, the mean error was +0.0, with a standard deviation of 2.1. For the 25 with this ion, the mean error was +1.1, with a standard deviation of 2.6. Too few have this ligand to give an error for those.", "scatter": "Independent searches of one solute's outer waters scatter by about 6 kJ/mol, which here is a standard deviation of about 1.5 in the value.", "log₁₀ K of binding": {"ωB97M-V": 1.6, "PBE0-D3(BJ)": -0.6, "r²SCAN-D4": 1.0}, "agreement": "The 3 methods differ in sign, and span 2.2, or 138% of ωB97M-V's value. They share the structures and the model of the water, whose errors aren't in that spread."}, {"model": "with no outer waters", "equation": "[Cd(HO₂)(H₂O)₅]⁺ + HO₂⁻ ⇌ [Cd(HO₂)₂(H₂O)₄] + H₂O", "known_error": "Against 553 binding constants that were measured, or follow from measured constants, ωB97M-V's values with no outer waters were 9.3 powers of ten off on average (185% of their mean size), with a mean error of +9.3. The other methods' average misses were: PBE0-D3(BJ) 10.0, r²SCAN-D4 10.1, LC-ωPBE-D3(BJ) 10.4, CCSD(T) 9.1 (on 188). Between like-charged cases that differ only in the ion or the ligand, the 2741 changes were off by 121% of their measured mean size, and 93% of the 1754 of a power of ten or more had the right sign. Within one oxidation state, the 2708 changes were off by 120% of their measured mean size, and 93% of the 1736 of a power of ten or more had the right sign. The check of ωB97M-V, whose marks were 2 powers of ten, 50% and 85%, was missed. For the 172 with a ligand that we class, like this one, as binding by two donors, the mean error was +9.8, with a standard deviation of 4.6. For the 47 with this case's charges, the mean error was +7.4, with a standard deviation of 4.2. For the 25 with this ion, the mean error was +6.9, with a standard deviation of 4.5. Too few have this ligand to give an error for those.", "log₁₀ K of binding": {"ωB97M-V": 6.7, "PBE0-D3(BJ)": 6.9, "r²SCAN-D4": 8.2, "LC-ωPBE-D3(BJ)": 6.1, "CCSD(T)": 7.5}, "agreement": "The 5 methods agree in sign, and span 2.1, or 31% of ωB97M-V's value. They share the structures and the model of the water, whose errors aren't in that spread.", "in_another_continuum": {"ωB97M-V in C-PCM": 13.0}}], "free_energy's_parts_kJ_per_mol": {"ωB97M-V energy in a vacuum": -607.6, "ωB97M-V SMD solvation": 545.6, "B3LYP-D4 nuclear motion, with spin and symmetry": 23.8, "total with no outer waters": -38.2, "ωB97M-V change to the model with outer waters": 29.3, "total with 12 outer waters": -9.0}, "species": [{"species": "[Cd(HO₂)(H₂O)₅]⁺", "spin": "singlet", "coordination_number": 6, "shape": "octahedral", "opposite_each_other": ["H₂O and H₂O", "H₂O and H₂O", "H₂O and O of HO₂"], "bonds_to_the_centre": [{"donor": "O of HO₂", "B3LYP-D4_lengths_Å": [2.213], "ωB97M-V_bond_orders": [0.2]}, {"donor": "H₂O", "B3LYP-D4_lengths_Å": [2.346, 2.362, 2.386, 2.388, 2.401], "ωB97M-V_bond_orders": [0.1, 0.1, 0.09, 0.09, 0.09]}], "ωB97M-V_charges_e": {"Cd": 1.58, "HO₂": -0.8, "H₂O, on average": 0.04}, "the_ligands'_movable_protons_are_on": {"O": 1}, "most_positive_proton": {"on": "O", "ωB97M-V_charge_e": 0.432, "B3LYP-D4_bond_length_Å": 0.971}, "ωB97M-V_levels_eV": {"highest filled": -9.189, "lowest empty": 0.36}, "ωB97M-V_dipole_D": 7.43, "ωB97M-V_SMD_solvation_energy_kJ_per_mol": -369.0, "CCSD_T1_diagnostic": 0.0125, "B3LYP-D4_zero_point_energy_kJ_per_mol": 356.8, "symmetry_number": 4, "searched": {"relaxations by the learned potential": 396, "constitutions ranked by DFT": 35, "forms that DFT began to relax": 11}, "other_forms": [{"form": "[Cd(H₂O₂)(OH)(H₂O)₄]⁺", "spin": "singlet", "shape": "octahedral", "donors": {"OH of H₂O₂": 1, "OH": 1, "H₂O": 4}, "the_ligands'_movable_protons_are_on": {"O": 1, "O, bound to the centre": 1}, "free_energy_above_it_with_no_outer_waters_kJ_per_mol": {"ωB97M-V": -0.9, "PBE0-D3(BJ)": -4.3, "r²SCAN-D4": -3.0, "LC-ωPBE-D3(BJ)": -4.1}}, {"form": "[Cd(HO₂)(H₂O)₄]⁺", "spin": "singlet", "shape": "trigonal bipyramidal", "donors": {"O of HO₂": 1, "H₂O": 4}, "the_ligands'_movable_protons_are_on": {"O": 1}, "free_energy_above_it_with_no_outer_waters_kJ_per_mol": {"ωB97M-V": 6.3, "PBE0-D3(BJ)": 2.9, "r²SCAN-D4": 9.2, "LC-ωPBE-D3(BJ)": 1.8}}], "forms_compared_with_outer_waters": {"about": "Each is from its own search, and as DFT left it. Their free energies are by ωB97M-V and the learned potential's vibrations, and are unsure by about 10 kJ/mol. ", "forms": [{"form": "[Cd(HO₂)(H₂O)₅]⁺", "spin": "singlet", "shape": "octahedral", "donors": {"O of HO₂": 1, "H₂O": 5}, "the_ligands'_movable_protons_are_on": {"O": 1}, "free_energy_kJ_per_mol": 0}, {"form": "[Cd(H₂O₂)(OH)(H₂O)₄]⁺", "spin": "singlet", "shape": "octahedral", "donors": {"OH of H₂O₂": 1, "OH": 1, "H₂O": 4}, "the_ligands'_movable_protons_are_on": {"O": 1, "O, bound to the centre": 1}, "free_energy_kJ_per_mol": 14}, {"form": "[Cd(H₂O₂)(OH)(H₂O)₅]⁺", "spin": "singlet", "shape": "capped octahedral", "donors": {"OH of H₂O₂": 1, "OH": 1, "H₂O": 5}, "the_ligands'_movable_protons_are_on": {"O": 1, "O, bound to the centre": 1}, "free_energy_kJ_per_mol": 25}]}, "its_clusters_with_outer_waters": [{"hydrogen_bonds_given_to_the_outer_waters": 10, "hydrogen_bonds_taken_from_them": 4, "ωB97M-V_charge_on_them_e": 0.32, "B3LYP-D4_bonds_to_the_centre_Å": {"O of HO₂": [2.277], "H₂O": [2.304, 2.363, 2.364, 2.375, 2.434]}, "ωB97M-V_chemical_potential_less_that_with_no_outer_waters_kJ_per_mol": -30.3}]}, {"species": "HO₂⁻", "spin": "singlet", "the_ligands'_movable_protons_are_on": {"O": 1}, "most_positive_proton": {"on": "O", "ωB97M-V_charge_e": 0.394, "B3LYP-D4_bond_length_Å": 0.971}, "ωB97M-V_most_negative_donor's_charge_e": -0.85, "ωB97M-V_levels_eV": {"highest filled": -8.121, "lowest empty": 1.699}, "ωB97M-V_dipole_D": 3.72, "ωB97M-V_SMD_solvation_energy_kJ_per_mol": -365.7, "CCSD_T1_diagnostic": 0.021, "B3LYP-D4_zero_point_energy_kJ_per_mol": 34.9, "symmetry_number": 1, "searched": {"relaxations by the learned potential": 88, "constitutions ranked by DFT": 1, "forms that DFT began to relax": 3}, "its_clusters_with_outer_waters": [{"hydrogen_bonds_given_to_the_outer_waters": 1, "hydrogen_bonds_taken_from_them": 5, "ωB97M-V_charge_on_them_e": -0.4, "ωB97M-V_chemical_potential_less_that_with_no_outer_waters_kJ_per_mol": -34.4}, {"hydrogen_bonds_given_to_the_outer_waters": 1, "hydrogen_bonds_taken_from_them": 5, "ωB97M-V_charge_on_them_e": -0.4, "ωB97M-V_chemical_potential_less_that_with_no_outer_waters_kJ_per_mol": -32.3}, {"hydrogen_bonds_given_to_the_outer_waters": 1, "hydrogen_bonds_taken_from_them": 4, "ωB97M-V_charge_on_them_e": -0.36, "ωB97M-V_chemical_potential_less_that_with_no_outer_waters_kJ_per_mol": -36.6}]}, {"species": "[Cd(HO₂)₂(H₂O)₄]", "spin": "singlet", "coordination_number": 6, "shape": "octahedral", "opposite_each_other": ["H₂O and H₂O", "H₂O and H₂O", "O of HO₂ and O of HO₂"], "bonds_to_the_centre": [{"donor": "O of HO₂", "B3LYP-D4_lengths_Å": [2.199, 2.21], "ωB97M-V_bond_orders": [0.2, 0.19]}, {"donor": "H₂O", "B3LYP-D4_lengths_Å": [2.423, 2.425, 2.483, 2.51], "ωB97M-V_bond_orders": [0.08, 0.08, 0.07, 0.07]}], "ωB97M-V_charges_e": {"Cd": 1.55, "HO₂, on average": -0.79, "H₂O, on average": 0.01}, "the_ligands'_movable_protons_are_on": {"O": 2}, "most_positive_proton": {"on": "O", "ωB97M-V_charge_e": 0.427, "B3LYP-D4_bond_length_Å": 0.971}, "ωB97M-V_levels_eV": {"highest filled": -9.086, "lowest empty": 0.599}, "ωB97M-V_dipole_D": 5.78, "ωB97M-V_SMD_solvation_energy_kJ_per_mol": -158.3, "CCSD_T1_diagnostic": 0.0141, "B3LYP-D4_zero_point_energy_kJ_per_mol": 337.5, "symmetry_number": 8, "searched": {"relaxations by the learned potential": 528, "constitutions ranked by DFT": 51, "forms that DFT began to relax": 17}, "other_forms": [{"form": "[Cd(HO₂)₂(H₂O)₃]", "spin": "singlet", "shape": "square pyramidal", "donors": {"O of HO₂": 2, "H₂O": 3}, "the_ligands'_movable_protons_are_on": {"O": 2}, "free_energy_above_it_with_no_outer_waters_kJ_per_mol": {"ωB97M-V": -4.1, "PBE0-D3(BJ)": -10.0, "r²SCAN-D4": -3.0, "LC-ωPBE-D3(BJ)": -10.6}}, {"form": "[Cd(HO₂)(H₂O₂)(OH)(H₂O)₂]", "spin": "singlet", "shape": "square pyramidal", "donors": {"O of HO₂": 1, "OH of H₂O₂": 1, "H₂O": 2, "OH": 1}, "the_ligands'_movable_protons_are_on": {"O": 2, "O, bound to the centre": 1}, "free_energy_above_it_with_no_outer_waters_kJ_per_mol": {"ωB97M-V": -3.8, "PBE0-D3(BJ)": -12.7, "r²SCAN-D4": -3.4, "LC-ωPBE-D3(BJ)": -13.4}}], "B3LYP-D4_harmonic_wavenumbers_cm⁻¹": "25 32 43 46 59 68 75 76 91 117 137 149 167 178 209 216 218 231 254 279 296 334 360 363 391 392 403 413 431 488 665 709 800 891 899 1264 1271 1574 1577 1580 1589 3394 3563 3594 3737 3753 3757 3808 3810 3812 3831", "B3LYP-D4_atoms_Å": "Cd 0.000 0.000 0.000; O 2.005 2.095 -0.465; O 1.860 0.713 -0.957; O -1.904 -0.441 1.008; O -1.772 -1.658 1.816; O 1.078 1.152 1.952; O -0.706 -1.037 -2.073; O 0.672 -2.184 0.813; O -0.759 2.265 -0.680; H 1.393 -2.109 1.457; H 0.452 1.743 2.399; H -1.203 2.735 0.043; H -1.676 -1.084 -2.107; H 2.840 2.382 -0.870; H -1.721 -1.313 2.724; H -0.156 -2.246 1.350; H 1.595 1.734 1.355; H 0.152 2.625 -0.697; H -0.457 -0.492 -2.837", "forms_compared_with_outer_waters": {"about": "Each is from its own search, and as DFT left it. Their free energies are by ωB97M-V and the learned potential's vibrations, and are unsure by about 10 kJ/mol. ", "forms": [{"form": "[Cd(HO₂)₂(H₂O)₅]", "spin": "singlet", "shape": "capped trigonal prismatic", "donors": {"O of HO₂": 2, "H₂O": 5}, "the_ligands'_movable_protons_are_on": {"O": 2}, "free_energy_kJ_per_mol": 0}, {"form": "[Cd(HO₂)₂(H₂O)₄]", "spin": "singlet", "shape": "octahedral", "donors": {"O of HO₂": 2, "H₂O": 4}, "the_ligands'_movable_protons_are_on": {"O": 2}, "free_energy_kJ_per_mol": 12}]}, "its_clusters_with_outer_waters": [{"its_form_in_this_cluster": {"form": "[Cd(HO₂)₂(H₂O)₅]", "spin": "singlet", "shape": "capped trigonal prismatic", "donors": {"O of HO₂": 2, "H₂O": 5}, "the_ligands'_movable_protons_are_on": {"O": 2}}, "hydrogen_bonds_given_to_the_outer_waters": 9, "hydrogen_bonds_taken_from_them": 7, "ωB97M-V_charge_on_them_e": -0.05, "B3LYP-D4_bonds_to_the_centre_Å": {"O of HO₂": [2.265, 2.272], "H₂O": [2.385, 2.424, 2.518, 2.57, 2.687]}, "ωB97M-V_chemical_potential_less_that_with_no_outer_waters_kJ_per_mol": -44.5}], "the_first_cluster's_B3LYP-D4_atoms_Å": "Cd 0.000 0.000 0.000; O 2.071 -0.091 2.340; O 1.252 0.905 1.656; O -2.258 0.048 -0.248; O -2.828 -1.090 -0.953; O 1.137 1.124 -1.770; O -0.356 -1.860 -1.512; O 2.389 -1.222 -0.146; O -0.069 -1.737 1.822; O -0.815 2.401 0.420; H 2.481 0.467 3.056; H -3.097 -1.719 -0.226; H 1.870 1.576 -1.288; H 0.596 1.842 -2.194; H 0.045 -1.605 -2.379; H -1.336 -1.735 -1.561; H 2.134 -2.158 -0.060; H 2.587 -0.935 0.768; H 0.245 -2.554 1.372; H 0.713 -1.371 2.287; H -1.375 2.641 -0.340; H -0.155 3.119 0.528; O 1.190 4.264 0.984; H 1.925 3.724 0.603; H 1.264 5.146 0.590; O 1.137 -0.927 -3.585; H 0.721 -0.606 -4.399; H 1.268 -0.124 -3.027; O 2.802 2.282 0.086; H 2.290 1.718 0.757; H 3.743 2.133 0.255; O -0.413 2.955 -3.023; H -0.223 3.863 -2.741; H -1.289 2.739 -2.619; O 0.980 3.611 3.723; H 0.260 2.940 3.692; H 1.067 3.914 2.793; O -3.072 0.627 2.204; H -2.861 0.398 1.249; H -3.923 1.089 2.191; O -0.638 1.359 3.500; H -1.511 1.220 3.078; H 0.026 1.154 2.785; O -2.664 2.116 -1.766; H -3.553 2.475 -1.632; H -2.591 1.281 -1.197; O 2.943 1.706 4.158; H 3.811 2.080 3.947; H 2.298 2.443 4.002; O -3.595 -2.889 0.911; H -3.179 -3.741 0.711; H -3.202 -2.607 1.778; O 0.846 -3.652 0.089; H 0.329 -3.197 -0.620; H 0.711 -4.603 -0.028; O -2.459 -1.880 3.171; H -1.549 -1.875 2.793; H -2.782 -0.970 2.976"}], "notes_on_the_results": {"doubts": ["[Cd(HO₂)(H₂O)₅]⁺: It has an imaginary wavenumber of 104i cm⁻¹, which was counted as real, so it may not be a minimum."]}, "run_times": ["a search by a learned potential (OrbMol-v2, with a cheap continuum), with single points by B3LYP-D4 in C-PCM water in PySCF, 4 runs (3 to 22 atoms): 18 to 315 s each on 8 vCPUs (AMD EPYC, Intel Xeon).", "relaxation of the likeliest forms by B3LYP-D4 in C-PCM water, in PySCF, 7 runs (16 to 25 atoms): 132 to 595 s each on 8 vCPUs (AMD EPYC, Intel Xeon).", "a search by a learned potential (OrbMol-v2, with a cheap continuum), with single points and forces by B3LYP-D4 in C-PCM water in PySCF, 4 runs (19 to 25 atoms): 356 to 762 s each on 8 vCPUs (AMD EPYC, Intel Xeon).", "relaxation of the likeliest forms by B3LYP-D4 in C-PCM water, in PySCF, 2 runs (3 atoms): 17 to 31 s each on 4 vCPUs (AMD EPYC).", "vibrations by B3LYP-D4 in C-PCM water, in PySCF, 2 runs (3 atoms): 5 to 7 s each on 4 vCPUs (AMD EPYC).", "def2-TZVPD single points in PySCF, in four functionals in SMD water, and in ωB97M-V also in C-PCM and a vacuum, 17 runs (3 to 19 atoms): 11 to 433 s each on 4 vCPUs (AMD EPYC, Intel Xeon).", "vibrations by B3LYP-D4 in C-PCM water, in PySCF, 6 runs (16 to 19 atoms): 166 to 382 s each on 16 vCPUs (AMD EPYC, Intel Xeon).", "a search for forms with more bound waters by a learned potential (OrbMol-v2, with a cheap continuum), with single points by B3LYP-D4 in C-PCM water in PySCF, 2 runs (22 atoms): 70 to 84 s each on 8 vCPUs (AMD EPYC).", "a search of outer waters by a learned potential (OrbMol-v2, with a cheap continuum), 9 runs (39 to 58 atoms): 526 to 1,227 s each on 32 vCPUs (AMD EPYC, Intel Xeon).", "relaxation with outer waters by B3LYP-D4 in C-PCM water, in PySCF, 9 runs (39 to 58 atoms): 289 to 1,111 s each on 16 vCPUs (AMD EPYC, Intel Xeon).", "def2-TZVPD single points in PySCF, in three functionals in SMD water, 3 runs (52 to 55 atoms): 870 to 1,114 s each on 16 vCPUs (AMD EPYC).", "def2-TZVPD single points in PySCF, in three functionals in SMD water, 3 runs (55 to 58 atoms): 713 to 1,432 s each on 32 vCPUs (AMD EPYC).", "vibrations with outer waters by B3LYP-D4 in C-PCM water, in PySCF, 8 runs (39 to 58 atoms): 663 to 2,920 s each on 32 vCPUs (AMD EPYC).", "def2-TZVPD single points in PySCF, in three functionals in SMD water, 3 runs (39 atoms): 1,070 to 1,214 s each on 8 vCPUs (AMD EPYC)."]}